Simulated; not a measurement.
{"formula": "CaHg2TeO6", "space_group": "R-3", "property": "refractive index and optical absorption", "method": {"name": "r²SCAN by independent particles, moved to HSE06's gap, without excitons, local fields, phonons or spin–orbit coupling", "program": "dft", "known_error": "In our tests on 54 crystals with direct gaps over 1.2 eV, it missed the refractive index measured below the gap by 3% on average, while Abbe numbers were about a quarter too high, and absorption near the edge was often only half the measured."}, "notes": ["If p, d or f levels of Hg and Te form a band edge, spin–orbit coupling mixes them, which can brighten a weak or forbidden transition, though not one that parity forbids, and can shrink the spread between polarisations.", "The onsets share the error of HSE06's gap. In our tests on 150 semiconductors to which it gave 1 to 4 eV, HSE06 missed the measured gap by 0.3 eV on average, and was up to about 1 eV too narrow in ionic ones.", "The remaining notes are on the crystal's structure and ground state.", "The gap in r²SCAN is typically 20 to 30% too narrow, by our tests."], "caution": "Some of these results are doubtful; see the notes after them.", "structure": {"cell": {"a": 5.674, "c": 14.401}, "sites": [["Ca", "3a", 0, 0, 0], ["Hg", "6c", 0, 0, 0.2487], ["Te", "3b", 0, 0, 0.5], ["O", "18f", 0.0357, 0.2944, 0.5778]], "relaxed_in": "r²SCAN", "starting_structure": "a calculated one from the Alexandria database"}, "values": {"refractive_index_at_long_wavelengths": 2.1, "electronic_permittivity": 4.41, "refractive_index_at_589_nm": 2.18, "refractive_index_at_589_nm_by_polarisation": {"across c": 2.23, "along c": 2.08}, "birefringence_at_long_wavelengths": 0.132, "birefringence_at_589_nm": 0.157, "abbe_number": null, "onset_of_direct_absorption_at_1_per_μm_eV": 3.14, "onset_above_band_gap_eV": 0.83, "onset_of_direct_absorption_at_10_per_μm_eV": 3.55, "direct_absorption_at_589_nm_per_μm": 0, "efficiency_of_an_ideal_solar_cell_0.5_μm_thick_by_direct_absorption_percent": 3.1}, "ground_state": {"method": "r²SCAN", "program": "dft", "energy_above_hull_meV_per_atom": 1, "magnetic_order": "none"}, "notes_on_the_results": {"notes": ["Every transition is moved up by 0.99 eV, which makes the least direct gap 2.30 eV, as in HSE06. That is also its band gap.", "The transition across r²SCAN's least direct gap, at Γ, is forbidden or nearly so: its Kane energy 2|p|²/m is under 0.01 eV. The first transition at that point whose mean Kane energy is 1 eV or more lies 0.83 eV higher.", "Direct absorption that is under 1 per μm, but can still matter in a thick piece, begins at the least direct gap of 2.30 eV.", "Some polarisation reaches 1 per μm at 3.13 eV, and at 3.31 eV all of them do, a spread of 0.18 eV. By axis, it is first reached at 3.13 eV across c and 3.31 eV along c.", "Up to 9 eV, the mean ε₂, smoothed by 0.1 eV, has peaks of 3.1 at 5.4 eV and 3.0 at 6.4 eV.", "The mean index rises by 0.0761 from 656 to 486 nm, for an Abbe number of 15.5, which doesn't count, since the crystal absorbs at or near those wavelengths.", "Sunlight (AM1.5G) offers 8.9 mA/cm² above the band gap of 2.30 eV, of which a film 500 nm thick on a mirror, with no reflection at its front, absorbs 1.7. With only the radiative loss of a perfect absorber with that gap, a film's efficiency would be 3.1%.", "Spin–orbit coupling, which is left out, narrows the least direct gap by 0.08 eV, and may move the onsets by as much."]}, "run_times": {"this_property": ["HSE06 single point with band energies (10 atoms, 5×5×5 k-mesh, bands at 2 k-points): 27 s on 16 vCPUs (Intel Xeon).", "r²SCAN single point with independent-particle optics (10 atoms, 5×5×5 k-mesh, 86 bands, k·p interpolation between the k-points): 42 s on 4 vCPUs (Intel Xeon).", "r²SCAN single point with independent-particle optics (10 atoms, 5×5×5 k-mesh, 1 k-point for the optics, 19 empty bands): 18 s on 4 vCPUs (Intel Xeon).", "Together these used 11 vCPU-minutes."]}}